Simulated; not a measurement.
{"material": "amorphous Hf₆₅Ta₃₅ oxide", "nominal_atomic_percent": {"Hf": 20.47, "O": 68.5, "Ta": 11.02}, "how_its_cells_were_made": "The learned potential PET-MAD-S 1.6 cooled 6 melts of about 100 atoms (starting temperature 4400 to 4500 K) at 96 to 99 K/ps, with its pressure corrected to DFT's, to 45% of their starting temperature, and then to 300 K in a few ps. VASP, in r²SCAN+rVV10 without spin, then relaxed each glass's atoms and volume at 0 K. Springs kept the hot anions from pairing. So fast a quench leaves more disorder than a real glass has, and the composition may really crystallise or unmix.", "cell": "Number 6 of 6. One cell's values scatter about the glass's.", "atoms_in_the_cell": {"Hf": 21, "O": 67, "Ta": 10}, "structure": {"method": "A learned potential's quench, last relaxed in r²SCAN+rVV10 by our DFT code.", "cubic_cell_side_angstrom": 10.571, "positions_angstrom": {"Hf": [[3.47, 5.4, 7.34], [9.68, 0.78, 0.59], [6.53, 0.1, 6.56], [5.16, 6.32, 1.58], [8.28, 4.11, 4.6], [7.72, 3.98, 1.11], [1.64, 8.54, 7.19], [3.62, 9.83, 5.09], [0.41, 1.19, 7.97], [6.33, 0.35, 10.1], [0.51, 1.6, 4.66], [8.71, 9.43, 8.65], [2.34, 6.12, 4.32], [8.25, 3.0, 8.34], [6.94, 6.31, 9.33], [0.21, 4.63, 7.1], [6.97, 1.08, 3.14], [10.18, 6.5, 10.1], [2.92, 0.72, 9.89], [3.22, 2.17, 6.48], [0.24, 3.83, 2.21]], "O": [[9.32, 5.9, 4.61], [5.99, 0.36, 1.51], [1.13, 2.62, 6.33], [5.1, 8.17, 2.38], [4.58, 3.1, 3.23], [8.63, 0.65, 2.33], [2.12, 10.33, 6.37], [10.11, 6.07, 8.13], [2.76, 8.03, 5.38], [2.65, 9.52, 8.9], [2.67, 8.91, 1.05], [9.72, 2.86, 4.03], [8.85, 3.98, 6.54], [1.47, 7.29, 9.79], [9.12, 1.02, 8.93], [4.22, 5.19, 9.22], [8.15, 10.12, 10.55], [8.47, 7.64, 9.54], [9.41, 2.8, 0.92], [4.62, 0.74, 6.25], [7.62, 0.25, 4.84], [1.0, 1.94, 2.57], [4.58, 9.74, 10.49], [0.95, 1.09, 10.1], [7.16, 6.32, 1.83], [0.38, 10.26, 3.98], [0.1, 9.6, 8.25], [5.4, 8.84, 5.78], [7.11, 1.77, 7.39], [4.85, 6.07, 5.88], [4.15, 5.71, 3.29], [10.28, 3.11, 8.41], [5.77, 4.55, 0.51], [7.73, 8.03, 4.44], [9.75, 8.45, 3.36], [5.34, 7.28, 10.23], [0.61, 4.86, 0.34], [9.79, 7.01, 1.45], [9.99, 0.59, 6.08], [6.72, 5.68, 4.38], [3.26, 6.27, 0.68], [10.55, 8.35, 5.96], [3.42, 3.08, 10.25], [2.43, 1.6, 8.19], [6.99, 2.47, 10.16], [3.34, 7.34, 8.04], [6.41, 3.31, 5.28], [4.85, 1.45, 9.26], [3.45, 4.1, 5.48], [6.66, 4.42, 8.47], [6.6, 9.83, 8.45], [0.17, 9.72, 1.11], [1.89, 4.62, 8.5], [6.97, 6.88, 7.4], [8.16, 9.25, 6.69], [2.37, 3.87, 1.69], [8.45, 5.12, 10.14], [3.39, 1.05, 1.37], [2.66, 1.62, 4.46], [7.19, 3.07, 2.87], [9.02, 4.82, 2.5], [1.71, 5.88, 6.3], [1.2, 4.59, 3.82], [2.74, 9.76, 3.24], [4.99, 0.08, 3.65], [4.39, 3.41, 7.59], [1.52, 7.22, 2.95]], "Ta": [[5.2, 3.39, 9.37], [1.01, 8.99, 2.56], [2.48, 4.74, 10.36], [5.13, 4.41, 4.57], [9.37, 9.43, 5.08], [3.33, 8.0, 9.95], [6.43, 7.27, 5.7], [4.35, 9.8, 1.97], [8.71, 6.79, 3.01], [2.96, 2.33, 2.64]]}}, "density": {"method": "The volume that VASP's r²SCAN+rVV10 gave after the learned potential's quench.", "known_error": "It was 4% from the measured density (root mean square) in 45 oxide glasses and dense films.", "g_per_cm3": 9.32}, "thermal_conductivity": {"method": "Calculated by the harmonic theory of Allen and Feldman, in r²SCAN+rVV10 without spin, by our plane-wave PAW DFT code. That relaxed the cell's atoms again at its volume, to 0.003 eV/Å, and found its force constants by perturbation theory, at 500 eV and Γ. They were interpolated to 4×4×4 wavevectors, with the long-ranged forces of the Born charges. A mode's diffusivity sums its couplings to the others by the heat flux, and we gave that sum's delta function a Gaussian's standard deviation of 1.2 meV, which is four spacings of the lower half of the modes. The modes have Bose–Einstein statistics, and the structure is frozen at every temperature. Anharmonicity, the long free paths of sound waves, any electrons' heat and a film's interfaces are left out.", "known_error": "It usually reads low, and it failed its check on films. For about 55 bulk oxide glasses at room temperature, it gave a median 0.8 of the measured value, and 0.65 to 1.1 for eight in ten. About a quarter of those were measured as diffusivities, which we multiplied by our own heat capacities. For 19 oxide and nitride films the median was 0.8 too, but that range was 0.5 to 1.6, and it predicted the changes between one laboratory's films no better than assuming none. In–Zn and In–Ga–Zn oxides read 0.45 to 0.75, and no oxide of Hf or Zr could be checked. Other temperatures are nearly unchecked, and the cold values can be much lower still, as Si₃N₄'s was at 100 K.", "at_300_k_w_per_m_k": 0.853, "along_x_y_and_z_at_300_k_w_per_m_k": [0.938, 0.721, 0.9], "by_temperature_w_per_m_k": {"100 K": 0.423, "150 K": 0.578, "200 K": 0.698, "250 K": 0.787, "300 K": 0.853, "400 K": 0.937, "500 K": 0.985, "600 K": 1.01}}, "dielectric_response": {"method": "Perturbation theory in r²SCAN+rVV10 by our DFT code, on a shifted 2×2×2 mesh, with the ions' part from the harmonic modes at Γ. One soft mode can dominate that part in a cell.", "known_error": "These weren't themselves checked against measurements. In 356 oxide cells both constants were a median 2% above those of a method in VASP, whose static constant erred by about 25% against measured oxides. That one was 1.6 to 1.8 times too high for five of nine films with much La or Zr, and only 0.4 to 0.6 of the four highest measured constants, those of Nb₂O₅, SrTa₂O₆, LaLuO₃ and a bismuth borate.", "electronic_dielectric_constant": 4.62, "static_dielectric_constant": 19.9, "mean_born_charges_e": {"Hf": 5.16, "O": -2.5, "Ta": 5.89}}, "run_times": ["r²SCAN+rVV10 relaxation, perturbation theory with a field and Allen–Feldman sums in our DFT code (98 atoms): 698 s on 16 vCPUs (AMD EPYC)."]}